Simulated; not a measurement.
{"formula": "TlCd2MnBr8", "space_group": "P-1", "property": "band gap", "method": {"name": "HSE06, without phonons or spin–orbit coupling, but for the values that name the coupling", "program": "dft", "known_error": "In our tests on 44 magnetic insulators of 3d metals, HSE06 missed the measured gap, mostly an edge of absorption, by 0.7 eV on average, and was usually too wide."}, "notes": ["The least direct gap is taken within one spin.", "HSE06's band edges were sought on its k-mesh, at points where the ground state's bands lie at or near their edges, and where its own levels pointed to a narrower gap. So a place that symmetry doesn't fix is usually taken from those bands, and is only rough.", "HSE06 can hold up moments and open a false gap in a compound that is really a metal, as many with one d electron or a mixed valence are.", "That is with the moments along c, and is only an estimate, since a magnet's band edges may be other states in the two methods.", "Coordinates of k are in the reciprocal axes of the conventional cell.", "The remaining notes are on the crystal's structure and ground state.", "r²SCAN+U+rVV10 can choose the wrong magnetic order, or give one to a crystal that really has none."], "caution": "The crystal's structure or ground state is in some doubt; see the notes after the results.", "values": {"band_gap_eV": 0.81, "gap_type": "indirect, but nearly direct", "valence_top_at": "zone-boundary point k = (0, 0.5, 0.5)", "conduction_bottom_at": "near k = (0.33, 0.2, −0.1)", "least_direct_gap_eV": 0.83, "least_direct_gap_at": "zone-boundary point k = (0, 0.5, 0.5)", "band_gap_with_spin_orbit_eV": 0.79, "sizes_of_the_largest_moments_within_atomic_spheres_μB": {"Mn": 4.04}}, "structure": {"cell": {"a": 6.575, "b": 6.528, "c": 9.204, "alpha": 80.76, "beta": 86.55, "gamma": 70.78}, "sites": [["Tl", "1a", 0, 0, 0], ["Cd", "2i", 0.3833, 0.3643, 0.2825], ["Mn", "1b", 0, 0, 0.5], ["Br", "2i", 0.1817, 0.7161, 0.712], ["Br", "2i", 0.2389, 0.217, 0.5375], ["Br", "2i", 0.2854, 0.7852, 0.3022], ["Br", "2i", 0.3203, 0.3021, 0.0274]], "relaxed_in": "r²SCAN+U+rVV10 (U = 1.7 eV on Mn)", "starting_structure": "a calculated one from the Alexandria database"}, "ground_state": {"method": "r²SCAN+U+rVV10", "program": "dft", "energy_above_hull_meV_per_atom": 122, "band_gap_eV": 0.24, "band_gap_with_spin_orbit_eV": 0.22, "magnetic_order": "ferromagnetic", "kind_of_order_is_decided_in_this_method": false}, "notes_on_the_results": {"notes": ["Both edges belong to the majority spin.", "The gap with spin–orbit coupling is HSE06's, less the 0.02 eV that the coupling takes from the gap in r²SCAN+U+rVV10 on this structure.", "The coupling changes the ground state's gap by at most a third, and on average narrows its direct gaps by under a third of the least one, so the bands are taken not to be inverted by it.", "The remaining notes are on the crystal's structure and ground state.", "The magnetic order is undecided, since the lowest states are too close to rank with confidence.", "The gap depends on the order: in r²SCAN+U+rVV10 and on the same k-points, another state, with opposed spins and no net moment, has a gap that is 0.09 eV wider."]}, "run_times": {"this_property": ["HSE06 single point with band energies, 3 runs (12 atoms, 24 k-points, spin-polarised): from 39 s (bands at 7 k-points) to 92 s (bands at 10 k-points) on 16 vCPUs (Intel Xeon), summing to 3.1 min.", "PBEsol+U single point, 2 runs (12 atoms, 8 k-points, spin-polarised): 8 s each on 4 vCPUs (Intel Xeon).", "PBEsol+U search for the lowest filling of the orbitals (12 atoms, 8 k-points, spin-polarised, light settings): 10 s on 4 vCPUs (Intel Xeon).", "Together these used 52 vCPU-minutes."]}}